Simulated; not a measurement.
{"formula": "LaCoIrP2", "space_group": "I-4m2", "property": "magnetic moments under pressure", "method": {"name": "r²SCAN, from cells of slightly less and more volume with the shape and atoms relaxed, at 0 K", "program": "dft", "known_error": "In our tests of r²SCAN on three strongly magnetic metals, the net moment's fall with pressure was within 12% of the measured one in two of them, but three times too small in YFe₂, and in 29 crystals whose d ln m/d ln V was 1 or more, another meta-GGA found no magnetic order in half, and typically differed by a factor of two in the rest."}, "notes": ["The values leave out spin–orbit coupling.", "The remaining notes are on the crystal's structure and ground state.", "r²SCAN puts the magnetic metals Cr, Fe and Co too low in energy beside many of their compounds, so one that has been made can seem unstable, most of all where that element is among its competing phases."], "caution": "The crystal's structure or ground state is in some doubt; see the notes after the results.", "values": {"log_moment_slope_with_log_volume": 12.1, "hydrostatic_bulk_modulus_GPa": 120}, "structure": {"cell": {"a": 3.816, "c": 11.749}, "sites": [["La", "2a", 0, 0, 0], ["Co", "2c", 0, 0.5, 0.25], ["Ir", "2d", 0, 0.5, 0.75], ["P", "4e", 0, 0, 0.3584]], "relaxed_in": "r²SCAN", "starting_structure": "a calculated one from the Alexandria database"}, "ground_state": {"method": "r²SCAN", "program": "dft", "energy_above_hull_meV_per_atom": 70, "magnetic_order": "antiferromagnetic", "kind_of_order_is_decided_in_this_method": false}, "notes_on_the_results": {"notes": ["With 2% less and more volume (steps of 0.02 in ln V), and the shape and atoms relaxed, in the same magnetic order, the pressure changes by +2.52 and −2.30 GPa, which is a bulk modulus of 120 GPa. Each 1% of volume changes a by 0.33% and c by 0.35%.", "The integral of the spin density's size, which is 0.15 μB per atom, changes by −26.69% when squeezed and by +21.52% when stretched, so d ln m/d ln V is 12.05.", "The remaining notes are on the crystal's structure and ground state.", "The magnetic order is undecided, since the lowest states are too close to rank with confidence. Only some starts reach its moments, and DFT often gives such a metal moments that the real one lacks, so this one's may not be real."]}, "run_times": {"this_property": ["r²SCAN relaxation in a fixed cell, 11 runs (10 atoms, 540 k-points, spin-polarised): from 39 s (2 steps) to 4.5 min (5 steps) on 16 vCPUs, summing to 20 min."]}}